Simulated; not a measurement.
{"formula": "La2Rh3IrGa4", "space_group": "P-4m2", "property": "electric field gradients and quadrupole couplings", "method": {"name": "r²SCAN", "program": "dft", "known_error": "These runs use's own PAW data, which differ from the ground state's."}, "notes": ["The gradients are for atoms at rest. Vzz is the tensor's principal value of largest size. A coupling is the size of eQVzz/h, for the isotope's tabulated quadrupole moment Q (Stone, IAEA, INDC(NDS)-0833, 2021). A site's number counts its element's sites in the structure's order.", "Spin–orbit coupling is left out, which can move the gradients at and beside Ir. In our tests it moved some heavy elements' by next to nothing, and Bi's in Bi₂Se₃ by over half."], "values": {"sites": {"La": {"Vzz_1e21_V_per_m2": -16.4, "asymmetry": 0.12, "isotope": "139La", "quadrupole_coupling_size_MHz": 81.8, "highest_NQR_line_MHz": 17.5}, "Rh1": {"Vzz_1e21_V_per_m2": 3.59, "asymmetry": 0.0}, "Rh2": {"Vzz_1e21_V_per_m2": 3.42, "asymmetry": 0.0}, "Rh3": {"Vzz_1e21_V_per_m2": 3.17, "asymmetry": 0.0}, "Ir": {"Vzz_1e21_V_per_m2": 9.12, "asymmetry": 0.0, "Vzz_axis": "along c", "isotope": "191Ir", "quadrupole_coupling_size_MHz": 180, "highest_NQR_line_MHz": 90.0}, "Ga1": {"Vzz_1e21_V_per_m2": -2.59, "asymmetry": 0.61, "isotope": "69Ga", "quadrupole_coupling_size_MHz": 10.7, "highest_NQR_line_MHz": 5.69}, "Ga2": {"Vzz_1e21_V_per_m2": 1.55, "asymmetry": 0.09, "isotope": "69Ga", "quadrupole_coupling_size_MHz": 6.43, "highest_NQR_line_MHz": 3.22}}}, "structure": {"cell": {"a": 4.31, "c": 10.127}, "sites": [["La", "2g", 0, 0.5, 0.2517], ["Rh", "1a", 0, 0, 0], ["Rh", "1b", 0.5, 0.5, 0], ["Rh", "1c", 0.5, 0.5, 0.5], ["Ir", "1d", 0, 0, 0.5], ["Ga", "2g", 0, 0.5, 0.6197], ["Ga", "2g", 0, 0.5, 0.8826]], "relaxed_in": "r²SCAN", "starting_structure": "a guess, made by putting other elements into another crystal's structure, and relaxing or resizing it with learned potentials"}, "ground_state": {"method": "r²SCAN", "program": "dft", "energy_above_hull_meV_per_atom": 0, "magnetic_order": "none"}, "notes_on_the_results": {"notes": ["By Löwdin's projections in the DFT code, Ir's d orbitals hold 8.07 electrons, and dxy + dx²−y² − (dxz + dyz)/2 − dz² is −0.14, with z along the axis of Vzz. These counts move charge from anions to cations, so they compare only between sites with like neighbours, and to about 0.03 electron. A positive imbalance makes Vzz more positive, but uneven p orbitals, which aren't counted, often outweigh it.", "The gradient at Ir is less sure than the known error says.", "At La, Rh1, Rh2, Rh3, Ga1 and Ga2, a coarser mesh of k-points may change the gradient by up to a quarter, or by 0.04 × 10²¹ V/m² where it is small."]}, "run_times": {"this_property": ["r²SCAN single point with electric field gradients (10 atoms, 2,250 k-points): 3.3 min on 4 vCPUs (Intel Xeon).", "r²SCAN single point with electric field gradients on a coarser k-mesh as a check (10 atoms, 968 k-points): 80 s on 4 vCPUs (Intel Xeon).", "r²SCAN single point (10 atoms, 486 k-points): 46 s on 4 vCPUs (AMD EPYC).", "Together these used 22 vCPU-minutes."]}}